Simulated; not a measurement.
{"formula": "AgCrSnSe4", "space_group": "Imma", "property": "magnetocrystalline anisotropy and orbital moments", "method": {"name": "r²SCAN with spin–orbit coupling, in the projected form, by second variation, without the spins' canting", "program": "dft", "known_error": "On insulators with first-row d³ or high-spin d⁵ ions in our tests, it missed the measured anisotropy by up to 0.35 meV per magnetic atom. On eight of those in the DFT code, second variation missed by up to 0.13 meV, which was half of that crystal's measured value, and gave the wrong sign for one with a tiny anisotropy. r²SCAN has no unique form for spins that can tilt. On 60 random magnets with small cells, in the DFT code but with older PAW data and coarser k-meshes, the spin–orbit part in its multicollinear form, which we trust less, differed from the projected form's by a median of 21%, and had the other sign for 6."}, "notes": ["The anisotropy is for 0 K, and includes the dipolar energy. We haven't tested the orbital moments against measurements.", "An element's sites are numbered as they come in the structure.", "The remaining notes are on the crystal's structure and ground state.", "r²SCAN can choose the wrong magnetic order, or give one to a crystal that really has none."], "caution": "The crystal's structure or ground state is in some doubt; see the notes after the results.", "structure": {"cell": {"a": 7.699, "b": 7.929, "c": 10.952}, "sites": [["Ag", "4e", 0, 0.25, 0.641], ["Cr", "4c", 0.25, 0.25, 0.25], ["Sn", "4a", 0, 0, 0], ["Se", "8h", 0, 0.0345, 0.2451], ["Se", "8i", 0.2421, 0.25, 0.0158]], "relaxed_in": "r²SCAN", "starting_structure": "a calculated one from the Materials Project"}, "values": {"anisotropy_constant_MJ_per_m3": 0.081, "anisotropy_energy_meV_per_magnetic_atom": 0.084, "easy_axis": "c", "hard_axis": "b", "direction_is_clear_of_the_known_error": false, "orbital_moments_μB": {"spins along c": {"Cr": -0.003, "Se1": 0.004, "Se2": 0.003}, "spins along a": {"Cr": -0.013, "Se1": 0.003, "Se2": 0.002}}}, "ground_state": {"method": "r²SCAN", "program": "dft", "energy_above_hull_meV_per_atom": 0, "magnetic_order": "antiferromagnetic"}, "notes_on_the_results": {"notes": ["In the calculated order, spins are parallel out to 3.85 Å, and opposed in all of the Cr–Cr pairs at 6.76 Å and in none at 7.70 Å. The real crystal's pattern can be another.", "Spin–orbit coupling is added to the collinear state by second variation. In r²SCAN the spin moments within atomic spheres are Cr ±2.91, Se1 ±0.08, Se2 ±0.04 μB. Without spin–orbit coupling, and on a rough k-mesh, the gap is about 0.4 eV.", "The easiest direction comes out as c. Spins along a cost 0.084 meV per magnetic atom more, and along b, the hardest, 0.109. The barrier between the first two is K = 0.081 MJ/m³, to within about 0.001 from the k-points and their smearing. In our tests on insulators semilocal functionals have missed by as much as this K, so which direction is easiest is in some doubt.", "In meV per magnetic atom, the energy along a less that along c is made of +0.118 from spin–orbit coupling in second variation and −0.034 from the dipolar fields between the atoms (without a sample's shape). Half the change in each element's spin–orbit energy is Ag −0.007, Cr +0.053, Sn +0.003, Se +0.066. That splits what two elements cause together equally between them, and would add up to the first part if second order were exact.", "Orbital moments are means over a site's atoms, projected on orthogonalised (Löwdin) atomic orbitals, in second variation, and positive where parallel to the atom's spin.", "The dipolar part is summed over the spin density of the run without spin–orbit coupling. It leaves out each atom's field on itself, taking an atom to be all the points that lie nearest to it. With touching spheres as the atoms, it would be −0.033 meV per magnetic atom, in place of −0.034.", "In its projected form, r²SCAN sees the spin density only along the direction that is being tested, so a tilt of the spins away from that direction has no exchange field. Symmetry lets the spins cant when they lie along some of these directions. The projected form leaves out the energy of that canting, which can exceed the whole anisotropy, and reverse its sign. Second variation in the multicollinear form, which includes canting but can also give an ion a false anisotropy, above all one of spin ½, would make the whole energy along a less that along c +0.084 meV per magnetic atom, in place of +0.084.", "The finest k-mesh has 192 points, with a smearing of 0.05 eV. The directions are compared by their free energies at that smearing. The PAW data and the cutoff, of 528 eV, are the defaults of the DFT code.", "The remaining notes are on the crystal's structure and ground state.", "The ground state's band edges weren't searched for again with spin–orbit coupling, so its gap with that may be too wide.", "Without a U, the gap in r²SCAN of a compound with moments on an open d shell can be several times too narrow."]}, "run_times": {"this_property": ["r²SCAN single point (28 atoms, 24 k-points, spin-polarised): 33 s on 16 vCPUs (Intel Xeon).", "NumPy and SciPy, dipolar sum over the spin density: 18 s on 16 vCPUs (Intel Xeon).", "r²SCAN single point with force-theorem magnetic anisotropy, continued from the converged state, 3 runs (28 atoms, 24 k-points, spin-polarised): from 2.2 min to 9.1 min (192-point k-mesh for the non-self-consistent bands) on 16 vCPUs (Intel Xeon), summing to 18 min.", "Together these used 5.1 vCPU-hours."]}}